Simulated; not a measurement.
{"formula": "YScCr2Si2C", "space_group": "Cm", "property": "orbital make-up of the electronic states", "method": {"name": "r²SCAN, with Löwdin's projections of the states", "program": "our DFT code", "known_error": "In our tests on 61 crystals, our DFT code and VASP agreed within 0.05 eV on a centre and 1 point on a share nine times in ten, but another choice of orbitals often changes a share by 10 to 60% of itself, and typically moves a centre by 0.1 eV, or by 0.3 for an early metal's d and 0.7 for a metal's p."}, "notes": ["Our DFT code projects the states on free atoms' orbitals, made orthogonal by Löwdin's method, and our own script averages over energy, so counts and shares are approximate.", "A shell's centre is the mean energy of the middle 80% of its filled states, over all its element's atoms, and its marks are the means around their 10% and 90% points. Its count includes its share of the bonds, so a formally empty shell has one too.", "Energies are from the Fermi level, and states are counted down to −17 eV. A shell may have gaps between its marks, so its centre is a mean and needn't be a level. Weight in a distant band can pull a mark far out, and the centre too.", "Densities of states are of both spins, and are converged to about 5%, except beside narrow peaks and in dips. Those at the Fermi level are averaged over about 0.1 eV, so beside a steep edge they take in its tail.", "The rest of the states lies in shells that aren't named, such as most elements' outer s, or in no orbital, as between the atoms. Most metals' empty p shells aren't projected on, so their neighbours' counts and shares take in part of that weight.", "The d shells of Y and Sc are wide enough to take in part of the neighbours' states, so their weight in the filled states and at the Fermi level can be too high.", "The remaining notes are on the crystal's structure and ground state.", "r²SCAN puts the magnetic metals Cr, Fe and Co too low in energy beside many of their compounds, so one that has been made can seem unstable, most of all where that element is among its competing phases.", "r²SCAN can give a metal moments that are too large, or that the real one lacks, and can choose the wrong order."], "values": {"filled_shells": {"Y 4d": {"electrons_per_atom": 2.2, "centre_eV": null, "lower_mark_eV": null, "upper_mark_eV": -0.6}, "Sc 3d": {"electrons_per_atom": 1.8, "centre_eV": -2.28, "lower_mark_eV": null, "upper_mark_eV": -0.4}, "Cr 3d": {"electrons_per_atom": 5.1, "centre_eV": -2.38, "lower_mark_eV": -4.7, "upper_mark_eV": -0.8}, "Si 3p": {"electrons_per_atom": 3.1, "centre_eV": -3.19, "lower_mark_eV": -5.9, "upper_mark_eV": -1.3}, "C 2p": {"electrons_per_atom": 3.3, "centre_eV": -3.43, "lower_mark_eV": -4.7, "upper_mark_eV": -1.8}}, "states_at_the_fermi_level_per_eV_per_atom": 0.37, "mean_states_per_eV_per_atom_in_ranges_from_the_fermi_level": {"−1.5 to 0 eV": 0.55, "−0.3 to 0 eV": 0.31, "0 to 0.3 eV": 0.51, "0 to 1.5 eV": 0.64}, "shares_at_the_fermi_level_percent": {"Cr 3d": 47, "Sc 3d": 20, "Y 4d": 16, "Si 3p": 8, "C 2p": 2, "the rest": 8}, "states_at_the_fermi_level_per_eV_per_atom_of_its_element": {"Y 4d": 0.4, "Sc 3d": 0.51, "Cr 3d": 0.61, "Si 3p": 0.1, "C 2p": 0.054}}, "structure": {"cell": {"a": 10.531, "b": 3.779, "c": 6.822, "beta": 125.99}, "sites": [["Y", "2a", 0, 0, 0], ["Sc", "2a", 0.1382, 0, 0.5812], ["Cr", "2a", 0.3666, 0, 0.2146], ["Cr", "2a", 0.7769, 0, 0.3767], ["Si", "2a", 0.4322, 0, 0.62], ["Si", "2a", 0.7073, 0, 0.9597], ["C", "2a", 0.5749, 0, 0.308]], "relaxed_in": "r²SCAN", "starting_structure": "a calculated one from the Open Quantum Materials Database"}, "ground_state": {"method": "r²SCAN", "program": "our DFT code", "energy_above_hull_meV_per_atom": 38, "magnetic_order": "antiferromagnetic"}, "notes_on_the_results": {"notes": ["Part of Y 4d lies far down, among the s bands, which pull its lower mark down to −8.5 eV, and can pull its centre too, which comes out at −2.95 eV, so neither is given as a value.", "Part of Sc 3d lies far down, among the s bands, which pull its lower mark down to −6.8 eV, so that isn't given as a value.", "Within 1.5 eV of the Fermi level the density of states, per eV and atom and averaged over about 0.1 eV, is highest (0.98) at −1.35 eV. Within 1.5 eV of the Fermi level it is lowest (0.31) at −0.25 eV."]}, "run_times": {"this_property": ["Our DFT code, r²SCAN single point with density of states (14 atoms, 400 k-points, 2,268-point k-mesh for the density of states, spin-polarised): 2.1 min on 16 vCPUs (AMD EPYC)."]}}